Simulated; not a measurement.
{"formula": "PtIn6Ge2", "space_group": "P-62m", "property": "band gap", "method": {"name": "HSE06, without phonons or spin–orbit coupling", "program": "dft", "known_error": "In our tests HSE06 closed several narrow gaps, of up to 0.3 eV, and an optical one of 0.75 eV. A zero can also be false where the real crystal has a lower symmetry."}, "values": {"band_gap_eV": 0.0, "band_gap_with_spin_orbit_eV": null}, "structure": {"cell": {"a": 7.44, "c": 4.243}, "sites": [["Pt", "1a", 0, 0, 0], ["In", "3f", 0.3864, 0, 0], ["In", "3g", 0.7463, 0, 0.5], ["Ge", "2d", "1/3", "2/3", 0.5]], "relaxed_in": "r²SCAN", "starting_structure": "a calculated one from the Alexandria database"}, "ground_state": {"method": "r²SCAN", "program": "dft", "energy_above_hull_meV_per_atom": 107, "band_gap_eV": 0.0, "band_gap_with_spin_orbit_eV": 0.0, "magnetic_order": "none"}, "notes_on_the_results": {"notes": ["HSE06 with spin–orbit coupling wasn't run, since so plain a metal would have no gap with it either."]}, "run_times": {"this_property": ["HSE06 single point with band energies (9 atoms, 112 k-points, bands at 6 k-points): 96 s on 16 vCPUs (Intel Xeon)."]}}